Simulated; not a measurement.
{"formula": "C14H26N2O10", "space_group": "P1", "property": "electric field gradients and quadrupole couplings", "method": {"name": "r²SCAN+rVV10", "program": "dft", "known_error": "In our tests on 74 crystals, 83 quadrupole couplings of various elements lay typically 10% from the measured ones, and within 25% four times in five, though small ones can be far off."}, "notes": ["The gradients are for atoms at rest. Vzz is the tensor's principal value of largest size. A coupling is the size of eQVzz/h, for the isotope's tabulated quadrupole moment Q (Stone, IAEA, INDC(NDS)-0833, 2021). A site's number counts its element's sites in the structure's order.", "Our tests had no ²H, and no ¹⁴N in a molecule. Where water or a CH₃, NH₃ or NH₄ group turns, a measured coupling is an average, and can be far smaller.", "The remaining notes are on the crystal's structure and ground state.", "In a crystal of molecules, the gap in r²SCAN+rVV10 was typically 35 to 45% narrower than by G₀W₀ in our tests."], "caution": "Some of these results are doubtful; see the notes after them.", "structure": {"cell": {"a": 5.803, "b": 7.497, "c": 10.626, "alpha": 69.17, "beta": 73.63, "gamma": 86.11}, "sites": [["C", "1a", 0, 0, 0], ["C", "1a", 0.0017, 0.9561, 0.6976], ["C", "1a", 0.188, 0.0521, 0.8592], ["C", "1a", 0.2089, 0.9341, 0.7643], ["C", "1a", 0.2173, 0.2934, 0.2377], ["C", "1a", 0.288, 0.6352, 0.1741], ["C", "1a", 0.332, 0.1024, 0.2575], ["C", "1a", 0.5228, 0.4016, 0.314], ["C", "1a", 0.5729, 0.8688, 0.3887], ["C", "1a", 0.6366, 0.2094, 0.336], ["C", "1a", 0.6797, 0.4288, 0.839], ["C", "1a", 0.6965, 0.5512, 0.6854], ["C", "1a", 0.8767, 0.4958, 0.5723], ["C", "1a", 0.88, 0.4743, 0.8926], ["H", "1a", 0.0854, 0.2947, 0.3337], ["H", "1a", 0.1065, 0.4877, 0.6739], ["H", "1a", 0.164, 0.2014, 0.8005], ["H", "1a", 0.1343, 0.3288, 0.1522], ["H", "1a", 0.2062, 0.7814, 0.8272], ["H", "1a", 0.1503, 0.6329, 0.2688], ["H", "1a", 0.1942, -0.0083, 0.2889], ["H", "1a", 0.2066, 0.6571, 0.0894], ["H", "1a", 0.3607, 0.049, 0.882], ["H", "1a", 0.3232, 0.0409, 0.4641], ["H", "1a", 0.3272, 0.4583, 0.8857], ["H", "1a", 0.3904, 0.4055, 0.409], ["H", "1a", 0.4272, 0.7446, 0.1434], ["H", "1a", 0.4333, 0.7568, 0.4286], ["H", "1a", 0.4633, 0.1009, 0.1613], ["H", "1a", 0.5592, -0.0307, 0.6978], ["H", "1a", 0.5342, 0.453, 0.109], ["H", "1a", 0.5211, 0.5456, 0.6685], ["H", "1a", 0.6726, 0.8482, 0.4649], ["H", "1a", 0.662, 0.5117, 0.2815], ["H", "1a", 0.6938, 0.8723, 0.2886], ["H", "1a", 0.699, 0.2775, 0.8475], ["H", "1a", 0.7138, 0.1736, 0.4239], ["H", "1a", 0.7365, 0.6998, 0.6688], ["H", "1a", 0.7732, 0.2083, 0.2417], ["H", "1a", 0.7878, 0.9113, 0.9204], ["O", "1a", 0.0425, -0.0082, 0.5696], ["O", "1a", 0.0375, 0.0356, 0.0962], ["O", "1a", 0.0927, 0.4965, 0.8098], ["O", "1a", 0.0995, 0.4718, 0.5819], ["O", "1a", 0.4247, -0.0115, 0.6555], ["O", "1a", 0.459, 0.4528, 0.9283], ["O", "1a", 0.7897, 0.9289, 0.7814], ["O", "1a", 0.7941, 0.9194, 0.0156], ["O", "1a", 0.8226, 0.4802, 0.4738], ["O", "1a", 0.8319, 0.482, 0.0117], ["N", "1a", 0.4003, 0.4465, 0.2011], ["N", "1a", 0.4567, 0.0554, 0.3694]], "relaxed_in": "r²SCAN+rVV10", "starting_structure": "a measured one from the Crystallography Open Database"}, "values": {"sites": {"C1": {"Vzz_1e21_V_per_m2": 3.8, "asymmetry": 0.73}, "C2": {"Vzz_1e21_V_per_m2": 4.01, "asymmetry": 0.4}, "C3": {"Vzz_1e21_V_per_m2": -0.89, "asymmetry": 0.98}, "C4": {"Vzz_1e21_V_per_m2": 3.04, "asymmetry": 0.44}, "C5": {"Vzz_1e21_V_per_m2": 3.64, "asymmetry": 0.4}, "C6": {"Vzz_1e21_V_per_m2": 3.93, "asymmetry": 0.05}, "C7": {"Vzz_1e21_V_per_m2": 3.45, "asymmetry": 0.3}, "C8": {"Vzz_1e21_V_per_m2": 3.61, "asymmetry": 0.37}, "C9": {"Vzz_1e21_V_per_m2": 3.95, "asymmetry": 0.1}, "C10": {"Vzz_1e21_V_per_m2": 3.62, "asymmetry": 0.39}, "C11": {"Vzz_1e21_V_per_m2": 2.91, "asymmetry": 0.34}, "C12": {"Vzz_1e21_V_per_m2": -1.0, "asymmetry": 0.83}, "C13": {"Vzz_1e21_V_per_m2": 3.79, "asymmetry": 0.76}, "C14": {"Vzz_1e21_V_per_m2": 3.92, "asymmetry": 0.4}, "H1": {"Vzz_1e21_V_per_m2": 2.56, "asymmetry": 0.07, "isotope": "2H", "quadrupole_coupling_size_MHz": 0.177, "highest_NQR_line_MHz": 0.136}, "H2": {"Vzz_1e21_V_per_m2": 1.59, "asymmetry": 0.28, "isotope": "2H", "quadrupole_coupling_size_MHz": 0.11, "highest_NQR_line_MHz": 0.09}, "H3": {"Vzz_1e21_V_per_m2": 2.73, "asymmetry": 0.02, "isotope": "2H", "quadrupole_coupling_size_MHz": 0.189, "highest_NQR_line_MHz": 0.143}, "H4": {"Vzz_1e21_V_per_m2": 2.62, "asymmetry": 0.08, "isotope": "2H", "quadrupole_coupling_size_MHz": 0.181, "highest_NQR_line_MHz": 0.139}, "H5": {"Vzz_1e21_V_per_m2": 2.52, "asymmetry": 0.06, "isotope": "2H", "quadrupole_coupling_size_MHz": 0.174, "highest_NQR_line_MHz": 0.133}, "H6": {"Vzz_1e21_V_per_m2": 2.66, "asymmetry": 0.07, "isotope": "2H", "quadrupole_coupling_size_MHz": 0.184, "highest_NQR_line_MHz": 0.141}, "H7": {"Vzz_1e21_V_per_m2": 2.73, "asymmetry": 0.06, "isotope": "2H", "quadrupole_coupling_size_MHz": 0.189, "highest_NQR_line_MHz": 0.144}, "H8": {"Vzz_1e21_V_per_m2": 2.74, "asymmetry": 0.09, "isotope": "2H", "quadrupole_coupling_size_MHz": 0.19, "highest_NQR_line_MHz": 0.146}, "H9": {"Vzz_1e21_V_per_m2": 2.73, "asymmetry": 0.05, "isotope": "2H", "quadrupole_coupling_size_MHz": 0.189, "highest_NQR_line_MHz": 0.144}, "H10": {"Vzz_1e21_V_per_m2": 1.93, "asymmetry": 0.08, "isotope": "2H", "quadrupole_coupling_size_MHz": 0.134, "highest_NQR_line_MHz": 0.103}, "H11": {"Vzz_1e21_V_per_m2": 3.17, "asymmetry": 0.18, "isotope": "2H", "quadrupole_coupling_size_MHz": 0.219, "highest_NQR_line_MHz": 0.174}, "H12": {"Vzz_1e21_V_per_m2": 2.54, "asymmetry": 0.06, "isotope": "2H", "quadrupole_coupling_size_MHz": 0.176, "highest_NQR_line_MHz": 0.134}, "H13": {"Vzz_1e21_V_per_m2": 2.7, "asymmetry": 0.07, "isotope": "2H", "quadrupole_coupling_size_MHz": 0.187, "highest_NQR_line_MHz": 0.143}, "H14": {"Vzz_1e21_V_per_m2": 2.73, "asymmetry": 0.07, "isotope": "2H", "quadrupole_coupling_size_MHz": 0.189, "highest_NQR_line_MHz": 0.145}, "H15": {"Vzz_1e21_V_per_m2": 2.63, "asymmetry": 0.05, "isotope": "2H", "quadrupole_coupling_size_MHz": 0.181, "highest_NQR_line_MHz": 0.139}, "H16": {"Vzz_1e21_V_per_m2": 3.19, "asymmetry": 0.17, "isotope": "2H", "quadrupole_coupling_size_MHz": 0.221, "highest_NQR_line_MHz": 0.175}, "H17": {"Vzz_1e21_V_per_m2": 2.07, "asymmetry": 0.1, "isotope": "2H", "quadrupole_coupling_size_MHz": 0.143, "highest_NQR_line_MHz": 0.111}, "H18": {"Vzz_1e21_V_per_m2": 2.76, "asymmetry": 0.06, "isotope": "2H", "quadrupole_coupling_size_MHz": 0.191, "highest_NQR_line_MHz": 0.146}, "H19": {"Vzz_1e21_V_per_m2": 2.81, "asymmetry": 0.08, "isotope": "2H", "quadrupole_coupling_size_MHz": 0.194, "highest_NQR_line_MHz": 0.15}, "H20": {"Vzz_1e21_V_per_m2": 2.72, "asymmetry": 0.06, "isotope": "2H", "quadrupole_coupling_size_MHz": 0.188, "highest_NQR_line_MHz": 0.144}, "H21": {"Vzz_1e21_V_per_m2": 2.65, "asymmetry": 0.09, "isotope": "2H", "quadrupole_coupling_size_MHz": 0.183, "highest_NQR_line_MHz": 0.141}, "H22": {"Vzz_1e21_V_per_m2": 2.5, "asymmetry": 0.05, "isotope": "2H", "quadrupole_coupling_size_MHz": 0.173, "highest_NQR_line_MHz": 0.132}, "H23": {"Vzz_1e21_V_per_m2": 2.63, "asymmetry": 0.07, "isotope": "2H", "quadrupole_coupling_size_MHz": 0.182, "highest_NQR_line_MHz": 0.14}, "H24": {"Vzz_1e21_V_per_m2": 2.66, "asymmetry": 0.03, "isotope": "2H", "quadrupole_coupling_size_MHz": 0.184, "highest_NQR_line_MHz": 0.139}, "H25": {"Vzz_1e21_V_per_m2": 2.58, "asymmetry": 0.08, "isotope": "2H", "quadrupole_coupling_size_MHz": 0.178, "highest_NQR_line_MHz": 0.137}, "H26": {"Vzz_1e21_V_per_m2": 1.45, "asymmetry": 0.32, "isotope": "2H", "quadrupole_coupling_size_MHz": 0.1, "highest_NQR_line_MHz": 0.083}, "O1": {"Vzz_1e21_V_per_m2": -12.8, "asymmetry": 0.39, "isotope": "17O", "quadrupole_coupling_size_MHz": 7.95, "highest_NQR_line_MHz": 2.32}, "O2": {"Vzz_1e21_V_per_m2": -14.9, "asymmetry": 0.09, "isotope": "17O", "quadrupole_coupling_size_MHz": 9.19, "highest_NQR_line_MHz": 2.75}, "O3": {"Vzz_1e21_V_per_m2": 10.3, "asymmetry": 0.87, "isotope": "17O", "quadrupole_coupling_size_MHz": 6.35, "highest_NQR_line_MHz": 1.72}, "O4": {"Vzz_1e21_V_per_m2": 11.3, "asymmetry": 0.12, "isotope": "17O", "quadrupole_coupling_size_MHz": 7.0, "highest_NQR_line_MHz": 2.09}, "O5": {"Vzz_1e21_V_per_m2": -16.5, "asymmetry": 0.98, "isotope": "17O", "quadrupole_coupling_size_MHz": 10.2, "highest_NQR_line_MHz": 2.71}, "O6": {"Vzz_1e21_V_per_m2": 16.6, "asymmetry": 0.95, "isotope": "17O", "quadrupole_coupling_size_MHz": 10.3, "highest_NQR_line_MHz": 2.74}, "O7": {"Vzz_1e21_V_per_m2": 9.98, "asymmetry": 0.89, "isotope": "17O", "quadrupole_coupling_size_MHz": 6.18, "highest_NQR_line_MHz": 1.66}, "O8": {"Vzz_1e21_V_per_m2": 11.3, "asymmetry": 0.1, "isotope": "17O", "quadrupole_coupling_size_MHz": 7.02, "highest_NQR_line_MHz": 2.1}, "O9": {"Vzz_1e21_V_per_m2": -15.2, "asymmetry": 0.04, "isotope": "17O", "quadrupole_coupling_size_MHz": 9.43, "highest_NQR_line_MHz": 2.83}, "O10": {"Vzz_1e21_V_per_m2": -12.9, "asymmetry": 0.35, "isotope": "17O", "quadrupole_coupling_size_MHz": 7.97, "highest_NQR_line_MHz": 2.34}, "N1": {"Vzz_1e21_V_per_m2": -3.33, "asymmetry": 0.12, "Vzz_axis": "towards a neighbouring H", "isotope": "14N", "quadrupole_coupling_size_MHz": 1.65, "highest_NQR_line_MHz": 1.29}, "N2": {"Vzz_1e21_V_per_m2": -3.47, "asymmetry": 0.04, "Vzz_axis": "towards a neighbouring H", "isotope": "14N", "quadrupole_coupling_size_MHz": 1.71, "highest_NQR_line_MHz": 1.3}}}, "ground_state": {"method": "r²SCAN+rVV10", "program": "dft", "energy_above_hull_meV_per_atom": 146, "magnetic_order": "none"}, "notes_on_the_results": {"notes": ["By Löwdin's projections, N1's p orbital along the axis of Vzz holds 1.38 electrons, and the two across it 1.22 each on average; N2's p orbital along the axis of Vzz holds 1.39 electrons, and the two across it 1.21 each on average. These counts move charge from anions to cations, so they compare only between sites with like neighbours, and to about 0.03 electron. In our tests an imbalance of under 0.2 electron followed the gradient poorly.", "Where the asymmetry is near 1, Vzz's sign and axis say little.", "The remaining notes are on the crystal's structure and ground state.", "Its volume ends 7% smaller than in the measured structure from which it began. The calculation leaves out thermal and zero-point expansion."]}, "run_times": {"this_property": ["r²SCAN+rVV10 single point with electric field gradients (52 atoms, 120 k-points): 34 s on 16 vCPUs (AMD EPYC).", "r²SCAN+rVV10 single point (52 atoms, 120 k-points): 55 s on 16 vCPUs (AMD EPYC).", "Together these used 24 vCPU-minutes."]}}